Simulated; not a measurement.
{"formula": "NbRu6In5", "space_group": "Cmmm", "property": "electric field gradients and quadrupole couplings", "method": {"name": "r²SCAN", "program": "dft", "known_error": "In our tests on 74 crystals, 83 quadrupole couplings of various elements lay typically 10% from the measured ones, and within 25% four times in five, though small ones can be far off."}, "notes": ["The gradients are for atoms at rest. Vzz is the tensor's principal value of largest size. A coupling is the size of eQVzz/h, for the isotope's tabulated quadrupole moment Q (Stone, IAEA, INDC(NDS)-0833, 2021). A site's number counts its element's sites in the structure's order.", "Spin–orbit coupling is left out, which can move the gradients at and beside In. In our tests it moved some heavy elements' by next to nothing, and Bi's in Bi₂Se₃ by over half."], "caution": "Some of these results are doubtful; see the notes after them.", "structure": {"cell": {"a": 4.509, "b": 13.506, "c": 6.403}, "sites": [["Nb", "2a", 0, 0, 0], ["Ru", "4l", 0, 0.5, 0.2454], ["Ru", "8n", 0, 0.164, 0.2459], ["In", "2d", 0, 0, 0.5], ["In", "4i", 0, 0.3341, 0], ["In", "4j", 0, 0.3332, 0.5]], "relaxed_in": "r²SCAN", "starting_structure": "a guess, made by putting other elements into a known structure and scaling its cell"}, "values": {"sites": {"Nb": {"Vzz_1e21_V_per_m2": 0.79, "asymmetry": 0.23, "isotope": "93Nb", "quadrupole_coupling_size_MHz": 6.13, "highest_NQR_line_MHz": 1.02}, "Ru1": {"Vzz_1e21_V_per_m2": -1.63, "asymmetry": 0.79, "isotope": "101Ru", "quadrupole_coupling_size_MHz": 18.1, "highest_NQR_line_MHz": 4.96}, "Ru2": {"Vzz_1e21_V_per_m2": 1.51, "asymmetry": 0.13, "isotope": "101Ru", "quadrupole_coupling_size_MHz": 16.8, "highest_NQR_line_MHz": 5.03}, "In1": {"Vzz_1e21_V_per_m2": 4.49, "asymmetry": 0.59, "Vzz_axis": "along a", "isotope": "115In", "quadrupole_coupling_size_MHz": 83.8, "highest_NQR_line_MHz": 13.6}, "In2": {"Vzz_1e21_V_per_m2": 1.46, "asymmetry": 0.81, "Vzz_axis": "along c", "isotope": "115In", "quadrupole_coupling_size_MHz": 27.3, "highest_NQR_line_MHz": 4.3}, "In3": {"Vzz_1e21_V_per_m2": -1.24, "asymmetry": 0.33, "Vzz_axis": "along a", "isotope": "115In", "quadrupole_coupling_size_MHz": 23.1, "highest_NQR_line_MHz": 3.82}}}, "ground_state": {"method": "r²SCAN", "program": "dft", "energy_above_hull_meV_per_atom": 105, "magnetic_order": "none"}, "notes_on_the_results": {"notes": ["By Löwdin's projections, In1's p orbital along the axis of Vzz holds 0.69 electrons, and the two across it 0.74 each on average; In2's p orbital along the axis of Vzz holds 0.71 electrons, and the two across it 0.74 each on average; In3's p orbital along the axis of Vzz holds 0.72 electrons, and the two across it 0.71 each on average. These counts move charge from anions to cations, so they compare only between sites with like neighbours, and to about 0.03 electron. In our tests an imbalance of under 0.2 electron followed the gradient poorly.", "At Nb, Ru1 and Ru2, a coarser mesh of k-points may change the gradient by up to a quarter, or by 0.04 × 10²¹ V/m² where it is small.", "Where the asymmetry is near 1, Vzz's sign and axis say little."]}, "run_times": {"this_property": ["r²SCAN single point with electric field gradients, 2 runs (12 atoms): 9 s (480 k-points) and 15 s (960 k-points) on 16 vCPUs (AMD EPYC).", "r²SCAN single point (12 atoms, 480 k-points): 17 s on 16 vCPUs (AMD EPYC).", "Together these used 11 vCPU-minutes."]}}